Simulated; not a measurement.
{"material": "amorphous Al₂SiO₅", "defect": "Cr in place of Al", "method": "These results are calculated by density functional theory, in the hybrid HSE06 unless a key names another functional. The film is modelled by 6 periodic cells, with no surface, which were chosen from 8 for a low energy, a wide gap and few dangling bonds. First the learned potential PET-MAD-S 1.6 quenched them from the melt at about 70 K/ps, with springs to keep hot anions from pairing. r²SCAN then aged each by keeping whichever of over 100 local disturbances lowered it, and r²SCAN+rVV10 relaxed it to zero stress. Plain r²SCAN then relaxed its atoms once more. Each site is a random Al atom of a cell. The film only relaxes about the defect, and isn't melted or annealed with it, so an impurity that was there during growth may be bonded otherwise. Our plane-wave PAW DFT code relaxed each charge at fixed volume and spin, first in r²SCAN (500 eV) from distorted starts and from the neighbouring charges' structures, and then in HSE06 (450 eV) from the best of those, at the k-point (¼, ¼, ¼), with Γ too for the band edges. Spin–orbit coupling and zero-point motion are left out. Charged cells have Kumagai and Oba's correction, and vertical levels that of Gake et al., both in our own code, with the film's dielectric constants from perturbation theory in r²SCAN, at Γ in one to three of its cells.", "known_error": "In our tests, mostly on vacancies, H and main-group guests in oxides and nitrides, a site's thermodynamic level in HSE06 moved by 0.05 eV in VASP at the same structures (root mean square), by 0.2 in a cell four times as large, and by 0.2 with 60% more starts, which moved a mean of six sites by 0.1. Most hardly moved, and a few by 1 eV or more. Those starts moved HSE06's vertical levels by 0.4 eV, and formation energies in both HSE06 and r²SCAN by 0.2, apart from two sites in Si₃N₄. Where we compared them, HSE06's gaps of such cells lay from about 1.5 eV under measured ones (SiO₂ and AlN) to about 1 over (Nb₂O₅), so whether a level near an edge is in a real film's gap isn't settled.", "check_against_measurements": "In HSE06, eleven vertical levels in amorphous oxides were 0.9 eV from measured absorption, photoemission and detrapping energies (root mean square), which misses our bar of 0.6, though an absorption also has the attraction that these leave out. The error in a change was 1.2 eV, against 2.1 for predicting none. HSE06's thermodynamic levels in two silicate glasses failed against redox potentials in melts: under 80% of pairs were in order, and changes were worse than predicting none. A melt compensates each charge and these cells don't, and the errors follow the defect's charge, by about 1 eV for each unit.", "warnings": ["Some of these results are doubtful; see the notes after them."], "definitions": "A level is the Fermi level at which two relaxed charges are equal in energy, whatever barrier lies between them. A vertical level keeps the atoms of its first charge, and has no attraction between electron and hole. Each method's edges are its own highest filled and lowest empty levels of the same cell with nothing added. They can be tail states, and they and the film's own traps can lie on the miscoordinated atoms that a fast quench leaves. U is the level at which a charge gains an electron less that at which it loses one. It is given only at sites where every carrier is on or beside the defect, and the spin on the Cr changes in both steps with no bond between anions made or broken, so its mean needn't be the difference of the mean levels. A carrier counts as spread if under about half of it lies in a sphere of 15 atoms' volume. So small a cell can't hold a shallow, hydrogen-like state. A state with no unpaired electron is spin-restricted. Each method has its own state of each charge, which is the lowest that it found, except that one with a spread carrier has to be 0.7 eV lower to count, and one with a carrier trapped elsewhere 0.5 eV. Charges that weren't tried can be lower, as the film itself can trap further carriers. A bond is any contact within 0.45 Å of the covalent radii's sum that no third atom bridges at over 80°. Formation energies have the Fermi level at the method's own valence edge, and exchange atoms with bcc Cr and fcc Al. They leave out what the glass itself gained, where undoing the defect shows a gain. If the Cr held all the change, its formal valence would be the charge plus 3.", "charges_tried": ["+2", "+1", "0", "−1"], "charges_left_out_as_too_large_for_the_cell": ["+3"], "sites": 6, "levels": [{"charges": "+2/+1", "above_valence_edge_in_hse06_ev": {"mean": 0.24, "standard_deviation": 0.46, "sites": 6}, "below_conduction_edge_in_hse06_ev": {"mean": 5.5, "standard_deviation": 0.41, "sites": 6}, "above_valence_edge_by_site_in_hse06_ev": [-0.22, 0.21, 0.89, 0.1, 0.66, -0.23], "above_valence_edge_in_r2scan_ev": {"mean": -0.12, "standard_deviation": 0.39, "sites": 6}, "notes_on_hse06": ["At 2 of the 6 sites it lies below the valence edge, so charge +2 is at best metastable."]}, {"charges": "+1/0", "above_valence_edge_in_hse06_ev": {"mean": 1.62, "standard_deviation": 0.5, "sites": 6}, "below_conduction_edge_in_hse06_ev": {"mean": 4.12, "standard_deviation": 0.56, "sites": 6}, "above_valence_edge_by_site_in_hse06_ev": [1.24, 2.1, 1.23, 1.19, 2.37, 1.59], "above_valence_edge_in_r2scan_ev": {"mean": 1.17, "standard_deviation": 0.51, "sites": 6}}, {"charges": "0/−1", "above_valence_edge_in_hse06_ev": {"mean": 3.81, "standard_deviation": 0.44, "sites": 6}, "below_conduction_edge_in_hse06_ev": {"mean": 1.93, "standard_deviation": 0.45, "sites": 6}, "above_valence_edge_by_site_in_hse06_ev": [4.25, 3.58, 3.43, 3.89, 4.37, 3.32], "above_valence_edge_in_r2scan_ev": {"mean": 3.18, "standard_deviation": 0.37, "sites": 6}}], "vertical_levels": [{"from_charge": "+2", "to_charge": "+1", "above_valence_edge_in_hse06_ev": {"mean": 1.84, "standard_deviation": 0.71, "sites": 6}, "below_conduction_edge_in_hse06_ev": {"mean": 3.89, "standard_deviation": 0.66, "sites": 6}, "above_valence_edge_by_site_in_hse06_ev": [1.23, 1.99, 2.59, 1.53, 2.71, 1.0]}, {"from_charge": "+1", "to_charge": "+2", "above_valence_edge_in_hse06_ev": {"mean": -0.86, "standard_deviation": 0.07, "sites": 2}, "below_conduction_edge_in_hse06_ev": {"mean": 6.65, "standard_deviation": 0.08, "sites": 2}, "above_valence_edge_by_site_in_hse06_ev": [null, null, -0.81, null, -0.91, null], "notes_on_hse06": ["At 4 of the 6 sites there is no value, as a carrier lay away from the defect, the orbital nearest the gap wasn't the defect's, the changed state wasn't found on it, or a calculation failed. The mean leaves such sites out.", "At 2 of the 6 sites it lies within the valence band."]}, {"from_charge": "+1", "to_charge": "0", "above_valence_edge_in_hse06_ev": {"mean": 3.56, "standard_deviation": 0.73, "sites": 6}, "below_conduction_edge_in_hse06_ev": {"mean": 2.18, "standard_deviation": 0.77, "sites": 6}, "above_valence_edge_by_site_in_hse06_ev": [2.54, 3.95, 3.6, 2.9, 4.52, 3.86]}, {"from_charge": "0", "to_charge": "+1", "above_valence_edge_in_hse06_ev": {"mean": 0.03, "standard_deviation": 0.37, "sites": 6}, "below_conduction_edge_in_hse06_ev": {"mean": 5.71, "standard_deviation": 0.4, "sites": 6}, "above_valence_edge_by_site_in_hse06_ev": [0.0, 0.33, -0.28, -0.23, 0.61, -0.26], "notes_on_hse06": ["At 4 of the 6 sites it lies within the valence band."]}, {"from_charge": "0", "to_charge": "−1", "above_valence_edge_in_hse06_ev": {"mean": 5.61, "standard_deviation": 0.34, "sites": 6}, "below_conduction_edge_in_hse06_ev": {"mean": 0.13, "standard_deviation": 0.44, "sites": 6}, "above_valence_edge_by_site_in_hse06_ev": [5.68, 5.56, 5.0, 5.62, 5.75, 6.02], "notes_on_hse06": ["At 2 of the 6 sites it lies within the conduction band."]}, {"from_charge": "−1", "to_charge": "0", "above_valence_edge_in_hse06_ev": {"mean": 1.84, "standard_deviation": 0.67, "sites": 6}, "below_conduction_edge_in_hse06_ev": {"mean": 3.9, "standard_deviation": 0.65, "sites": 6}, "above_valence_edge_by_site_in_hse06_ev": [2.73, 0.95, 1.76, 2.02, 2.34, 1.24]}], "u_by_charge_in_hse06_ev": {"+1": {"mean": 1.39, "standard_deviation": 0.59, "sites": 6}, "0": {"mean": 2.19, "standard_deviation": 0.58, "sites": 6}}, "states_in_hse06": [{"charge": "+2", "sites_by_where_its_carriers_lie": {"on or beside the defect": 6}, "sites_where_it_is_the_lowest_of_the_charges_tried_somewhere_in_the_gap": 4, "sites_by_unpaired_electrons": {"1": 6}, "sites_by_element_with_most_spin": {"Cr": 6}, "spin_on_the_added_Cr_where_the_state_has_unpaired_electrons": {"mean": 1.05, "standard_deviation": 0.06, "sites": 6}, "bonds_of_the_added_Cr": {"O": {"mean_number": 4.7, "mean_length_angstrom": 1.77}}, "formation_energy_in_r2scan_ev": {"mean": 2.11, "standard_deviation": 0.44, "sites": 6}}, {"charge": "+1", "sites_by_where_its_carriers_lie": {"on or beside the defect": 6}, "sites_where_it_is_the_lowest_of_the_charges_tried_somewhere_in_the_gap": 6, "sites_by_unpaired_electrons": {"2": 6}, "sites_by_element_with_most_spin": {"Cr": 6}, "spin_on_the_added_Cr_where_the_state_has_unpaired_electrons": {"mean": 1.9, "standard_deviation": 0.05, "sites": 6}, "bonds_of_the_added_Cr": {"O": {"mean_number": 4.7, "mean_length_angstrom": 1.83}}, "formation_energy_in_r2scan_ev": {"mean": 2.0, "standard_deviation": 0.22, "sites": 6}}, {"charge": "0", "sites_by_where_its_carriers_lie": {"on or beside the defect": 6}, "sites_where_it_is_the_lowest_of_the_charges_tried_somewhere_in_the_gap": 6, "sites_by_unpaired_electrons": {"3": 6}, "sites_by_element_with_most_spin": {"Cr": 6}, "spin_on_the_added_Cr_where_the_state_has_unpaired_electrons": {"mean": 2.78, "standard_deviation": 0.02, "sites": 6}, "bonds_of_the_added_Cr": {"O": {"mean_number": 4.8, "mean_length_angstrom": 1.93}}, "formation_energy_in_r2scan_ev": {"mean": 3.17, "standard_deviation": 0.34, "sites": 6}}, {"charge": "−1", "sites_by_where_its_carriers_lie": {"on or beside the defect": 6}, "sites_where_it_is_the_lowest_of_the_charges_tried_somewhere_in_the_gap": 6, "sites_by_unpaired_electrons": {"4": 6}, "sites_by_element_with_most_spin": {"Cr": 6}, "spin_on_the_added_Cr_where_the_state_has_unpaired_electrons": {"mean": 3.65, "standard_deviation": 0.11, "sites": 6}, "bonds_of_the_added_Cr": {"O": {"mean_number": 4.5, "mean_length_angstrom": 2.05}}, "formation_energy_in_r2scan_ev": {"mean": 6.36, "standard_deviation": 0.55, "sites": 6}}], "film": {"cells": 6, "atoms_in_a_cell": {"Al": 28, "O": 70, "Si": 14}, "atoms_of_all_its_cells_by_number_of_bonds_in_r2scan": {"Al": {"4": 94, "5": 68, "6": 6}, "O": {"2": 172, "3": 244, "4": 4}, "Si": {"4": 80, "5": 4}}, "density_in_r2scan_rvv10_g_per_cm3": 2.79, "static_dielectric_constant_in_r2scan": 6.5, "electronic_dielectric_constant_in_r2scan": 2.54, "gap_in_hse06_ev": 5.74, "gap_in_r2scan_ev": 4.6, "cells_found_to_trap_one_hole_stably_with_nothing_added_in_hse06": "6 of 6", "level_of_that_hole_above_valence_edge_in_hse06_ev": {"mean": 0.53, "standard_deviation": 0.25, "sites": 6}, "cells_found_to_trap_one_electron_stably_with_nothing_added_in_hse06": "3 of 6"}, "notes_on_the_results": {"warnings": ["HSE06 often shares a hole between two O in silica, as at five of our six sites of Al there, where spin resonance finds it on one."]}, "run_times": ["a batch of r²SCAN relaxations in our DFT code, 110 runs (112 atoms): 14 to 853 s each on 16 vCPUs (AMD EPYC, Intel Xeon).", "a batch of r²SCAN single points in our DFT code, 6 runs (112 atoms): 9 to 12 s each on 16 vCPUs (AMD EPYC).", "a batch of HSE06 relaxations in our DFT code, 38 runs (112 atoms): 50 to 857 s each on 16 vCPUs (AMD EPYC).", "a batch of HSE06 single points in our DFT code, 12 runs (112 atoms): 20 to 1,054 s each on 16 vCPUs (AMD EPYC)."]}